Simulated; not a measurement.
{"formula": "Lu2Se3", "space_group": "Fddd", "property": "electric field gradients and quadrupole couplings", "method": {"name": "r²SCAN+rVV10", "program": "dft", "known_error": "In our tests on 74 crystals, 83 quadrupole couplings of various elements lay typically 10% from the measured ones, and within 25% four times in five, though small ones can be far off."}, "notes": ["The gradients are for atoms at rest. Vzz is the tensor's principal value of largest size. A coupling is the size of eQVzz/h, for the isotope's tabulated quadrupole moment Q (Stone, IAEA, INDC(NDS)-0833, 2021). A site's number counts its element's sites in the structure's order.", "Spin–orbit coupling is left out, which can move the gradients at and beside Lu. In our tests it moved some heavy elements' by next to nothing, and Bi's in Bi₂Se₃ by over half.", "The remaining notes are on the crystal's structure and ground state.", "The gap in r²SCAN+rVV10 is typically 20 to 30% too narrow, by our tests."], "caution": "The crystal's structure or ground state is in some doubt; see the notes after the results.", "values": {"sites": {"Lu1": {"Vzz_1e21_V_per_m2": -5.32, "asymmetry": 0.07, "Vzz_axis": "along b (towards a neighbouring Se)", "isotope": "175Lu", "quadrupole_coupling_size_MHz": 449, "highest_NQR_line_MHz": 96.2}, "Lu2": {"Vzz_1e21_V_per_m2": 4.38, "asymmetry": 0.17, "Vzz_axis": "along b (towards a neighbouring Se)", "isotope": "175Lu", "quadrupole_coupling_size_MHz": 369, "highest_NQR_line_MHz": 78.9}, "Se1": {"Vzz_1e21_V_per_m2": 3.94, "asymmetry": 0.37}, "Se2": {"Vzz_1e21_V_per_m2": 3.1, "asymmetry": 0.28}}}, "structure": {"origin_choice": 2, "cell": {"a": 7.962, "b": 11.194, "c": 23.798}, "sites": [["Lu", "16g", 0.125, 0.125, 0.0413], ["Lu", "16g", 0.125, 0.125, 0.3771], ["Se", "16e", 0.3709, 0.125, 0.125], ["Se", "32h", 0.1198, 0.3734, 0.2068]], "relaxed_in": "r²SCAN+rVV10", "starting_structure": "a calculated one from the Materials Project"}, "ground_state": {"method": "r²SCAN+rVV10", "program": "dft", "energy_above_hull_meV_per_atom": 0, "magnetic_order": "none"}, "notes_on_the_results": {"notes": ["The remaining notes are on the crystal's structure and ground state.", "Learned potentials relaxed some other structures of this formula and put them higher, and DFT didn't calculate them, so one may still be lower."]}, "run_times": {"this_property": ["r²SCAN+rVV10 single point with electric field gradients (20 atoms, 96 k-points): 30 s on 16 vCPUs (AMD EPYC)."]}}